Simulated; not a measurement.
{"formula": "BaO2", "space_group": "I4/mmm", "property": "relaxed structure and ground state", "method": {"name": "r²SCAN+rVV10", "program": "dft", "in_general": "The crystal is relaxed with density functional theory in a plane-wave PAW code, using r²SCAN+rVV10, with spin. That is r²SCAN, a meta-GGA functional, with the nonlocal rVV10 term for dispersion forces. DFT starts from a learned potential's guess (PET-MAD or PET-OMat) where that lies near the starting structure, and from the starting structure too where the guess goes far. A few collinear magnetic orders are tried wherever a moment survives, and the relaxation keeps the starting symmetry unless such an order lowers it. All this is at 0 K, for perfectly ordered crystals, without zero-point energy, spin–orbit coupling or a Hubbard U."}, "structure": {"cell": {"a": 3.791, "c": 6.812}, "sites": [["Ba", "2a", 0, 0, 0], ["O", "4e", 0, 0, 0.3914]], "relaxed_in": "r²SCAN+rVV10", "starting_structure": "a measured one from the Crystallography Open Database", "before_relaxation": {"space_group": "I4/mmm", "cell": {"a": 3.811, "c": 6.822}, "sites": [["Ba", "2a", 0, 0, 0], ["O", "4e", 0, 0, 0.391]]}}, "values": {"volume_Å3_per_atom": 16.32, "density_g_per_cm3": 5.74, "formation_energy_eV_per_atom": -2.167, "cohesive_energy_eV_per_atom": 4.81, "band_gap_eV": 2.63, "least_direct_gap_eV": 2.63, "magnetic_order": "none"}, "measured": ["Measured at an unlisted temperature: a = 3.811 Å and c = 6.822 Å (Wong-Ng and Roth, Physica C Superconductivity, 1994; COD 9013413). The relaxed volume is 1.2% smaller. In the measured cell, the relaxed fractional coordinates put every atom within 0.01 Å of its measured place."], "notes_on_the_results": {"notes": ["Relaxed BaO₂: space group I4/mmm, 3 atoms in the primitive cell, 16.32 Å³ per atom, 5.74 g/cm³", "Neighbours: Ba has 10 O (2 at 2.67 and 8 at 2.78 Å). O has 1 O at 1.48 Å and 5 Ba (1 at 2.67 and 4 at 2.78 Å). The shortest Ba–Ba distance is 3.79 Å.", "Formation energy: −2.167 eV per atom, from bcc Ba (space group Im-3m) and O₂ molecules.", "Magnetism: no moments survive from a start with parallel spins.", "Band gap (r²SCAN+rVV10): 2.63 eV, direct, at the zone-boundary point k = (0, 0, 1). Here k is in the reciprocal axes of the conventional cell."]}, "run_times": {"this_calculation": ["The learned potential PET-MAD, first guess at the structure, which DFT may not use (3 atoms): 10 s on 4 vCPUs (AMD EPYC).", "r²SCAN+rVV10 single point, 2 runs (3 atoms): 4 s (800 k-points) and 6 s (200 k-points, spin-polarised) on 4 vCPUs (Intel Xeon).", "r²SCAN+rVV10 relaxation (3 atoms, 200 k-points, 8 steps): 14 s on 4 vCPUs (Intel Xeon).", "r²SCAN+rVV10 single point with band energies, 2 runs (3 atoms, 200 k-points): 3 s (bands at 3 k-points) and 4 s (bands at 105 k-points) on 4 vCPUs (Intel Xeon).", "Together these used 2.7 vCPU-minutes."]}}